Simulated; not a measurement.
{"formula": "TlAg2CrF8", "space_group": "P2/m", "property": "effective masses", "method": {"name": "r²SCAN+U without spin–orbit coupling or phonons, as the bare bands' conductivity masses, averaged over each edge's carriers at 300 K", "program": "The DFT code and BoltzTraP2 26.3.1"}, "notes": ["A carrier's mass is the harmonic mean over directions.", "The distance to the next band is the least at one k-point, among the states within 0.1 eV of the edge.", "Spin–orbit coupling on its heavy atoms can change the masses markedly.", "The moments are held in their order, which a real crystal may have lost at 300 K. Another order, even of nearly the same energy, can halve or double a heavy mass.", "Values are capped at 50 mₑ. A heavier mass is only rough, and the interpolation's noise can make it far too light.", "These masses can depend strongly on the U, and with the same U two codes differed by a quarter in one of our tests. Real carriers in such a crystal may hop as small polarons, which are left out.", "The remaining notes are on the crystal's structure and ground state.", "In our tests on five chlorides and bromides, the gap in r²SCAN with a U was up to 1.5 eV too narrow. We have tested no fluoride, whose gap may be several eV too narrow.", "r²SCAN+U can choose the wrong magnetic order, or give one to a crystal that really has none."], "caution": "Some of these results are doubtful; see the notes after them.", "values": {"electron_mass_mₑ": 0.73, "electron_masses_by_direction_mₑ": {"at 3° from [101]": 0.52, "along b": 0.8, "along [10−1]": 1.0}, "electron_density_of_states_mass_mₑ": 0.74, "effective_density_of_conduction_states_at_300_K_per_cm3": 1.6e+19, "distance_to_the_next_conduction_band_of_its_spin_eV": 1.09, "hole_mass_mₑ": 10, "hole_masses_by_direction_mₑ": {"along [101]": 5.1, "along b": 11, "at 2° from [10−1]": "over 50"}, "hole_density_of_states_mass_mₑ": 14, "effective_density_of_valence_states_at_300_K_per_cm3": 1.3e+21, "distance_to_the_next_valence_band_of_its_spin_eV": 0.01}, "structure": {"cell": {"a": 5.145, "b": 6.639, "c": 5.367, "beta": 91.32}, "sites": [["Tl", "1a", 0, 0, 0], ["Ag", "2l", 0.5, 0.2716, 0.5], ["Cr", "1b", 0, 0.5, 0], ["F", "2m", 0.3102, 0, 0.2581], ["F", "2n", 0.2882, 0.5, 0.222], ["F", "4o", 0.1523, 0.282, 0.811]], "relaxed_in": "r²SCAN+U (U = 1 eV on Cr)", "starting_structure": "a calculated one from the Alexandria database"}, "ground_state": {"method": "r²SCAN+U", "program": "dft", "energy_above_hull_meV_per_atom": 48, "magnetic_order": "antiferromagnetic", "kind_of_order_is_decided_in_this_method": false}, "notes_on_the_results": {"notes": ["Holes: 5.07 mₑ along [101], 10.7 along b and 770 at 2° from [10−1], with a harmonic mean of 10.3. Their density-of-states mass, with all bands and valleys, is 14.0 mₑ. At the edge's own wavevector, the next band of its spin lies 0.26 eV lower. Among the states within 0.1 eV of the edge, that vertical distance falls to about 0.01 eV.", "The gap of these bands, 0.79 eV, is well under HSE06's, 2.11, but HSE06 can overstate the gaps of such compounds, so either may be the nearer.", "The magnetic cell is twice as large as the crystal's primitive cell. That folds the bands, so the next band can be the same one, brought from another wavevector.", "The remaining notes are on the crystal's structure and ground state.", "The magnetic order is undecided, since the lowest states are too close to rank with confidence.", "The gap depends on the order: in r²SCAN+U and on the same k-points, another state, with a net moment of 3.0 μB per formula unit, has a gap that is 0.13 eV narrower."], "on_the_method": {"known_error": "We have no test on magnets or on bands as narrow as its holes', whose masses depend strongly on the functional and the U, and whose real carriers often hop as small polarons."}}, "run_times": {"this_property": ["r²SCAN+U single point with band energies, 5 runs (24 atoms, 112 k-points, spin-polarised): from 38 s (bands at 48 k-points) to 95 s (bands at 291 k-points) on 16 vCPUs (Intel Xeon), summing to 5.8 min.", "BoltzTraP2, band interpolation and Boltzmann transport (24 atoms, 18 bands, 540 irreducible k-points): 5 s on 4 vCPUs (AMD EPYC).", "Together these used 94 vCPU-minutes."]}}